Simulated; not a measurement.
{"formula": "Rh2FeAl", "space_group": "Fm-3m", "property": "orbital make-up of the electronic states", "method": {"name": "r²SCAN, with Löwdin's projections of the states", "program": "our DFT code", "known_error": "In our tests on 61 crystals, our DFT code and VASP agreed within 0.05 eV on a centre and 1 point on a share nine times in ten, but another choice of orbitals often changes a share by 10 to 60% of itself, and typically moves a centre by 0.1 eV, or by 0.3 for an early metal's d and 0.7 for a metal's p."}, "notes": ["Our DFT code projects the states on free atoms' orbitals, made orthogonal by Löwdin's method, and our own script averages over energy, so counts and shares are approximate.", "A shell's centre is the mean energy of the middle 80% of its filled states, over all its element's atoms, and its marks are the means around their 10% and 90% points. Its count includes its share of the bonds, so a formally empty shell has one too.", "Energies are from the Fermi level, and states are counted down to −12 eV, or −17 for Al 3p. A shell may have gaps between its marks, so its centre is a mean and needn't be a level. Weight in a distant band can pull a mark far out, and the centre too.", "Densities of states are of both spins, and are converged to about 5%, except beside narrow peaks and in dips. Those at the Fermi level are averaged over about 0.1 eV, so beside a steep edge they take in its tail.", "The rest of the states lies in shells that aren't named, such as most elements' outer s, or in no orbital, as between the atoms. Most metals' empty p shells aren't projected on, so their neighbours' counts and shares take in part of that weight.", "The remaining notes are on the crystal's structure and ground state.", "r²SCAN can give a metal moments that are too large, or that the real one lacks, and can choose the wrong order."], "values": {"filled_shells": {"Rh 4d": {"electrons_per_atom": 8.4, "centre_eV": -3.56, "lower_mark_eV": -5.9, "upper_mark_eV": -1.8}, "Fe 3d": {"electrons_per_atom": 6.4, "centre_eV": -4.43, "lower_mark_eV": -6.1, "upper_mark_eV": -2.0}, "Al 3p": {"electrons_per_atom": 2.3, "centre_eV": -4.46, "lower_mark_eV": -6.9, "upper_mark_eV": -1.7}}, "states_at_the_fermi_level_per_eV_per_atom": 0.95, "mean_states_per_eV_per_atom_in_ranges_from_the_fermi_level": {"−1.5 to 0 eV": 0.21, "−0.3 to 0 eV": 0.27, "0 to 0.3 eV": 1.46, "0 to 1.5 eV": 0.99}, "shares_at_the_fermi_level_percent": {"Rh 4d": 50, "Fe 3d": 42, "Al 3p": 5, "the rest": 4}, "states_at_the_fermi_level_per_eV_per_atom_of_its_element": {"Rh 4d": 0.95, "Fe 3d": 1.58, "Al 3p": 0.18}}, "structure": {"cell": {"a": 5.974}, "sites": [["Rh", "8c", 0.25, 0.25, 0.25], ["Fe", "4a", 0, 0, 0], ["Al", "4b", 0.5, 0.5, 0.5]], "relaxed_in": "r²SCAN", "starting_structure": "a calculated one from the Open Quantum Materials Database"}, "ground_state": {"method": "r²SCAN", "program": "our DFT code", "energy_above_hull_meV_per_atom": 0, "magnetic_order": "ferromagnetic"}, "notes_on_the_results": {"notes": ["Within 1.5 eV of the Fermi level the density of states, per eV and atom and averaged over about 0.1 eV, is highest (1.51) at +0.90 eV. It stays above half of that from −0.03 to +1.08 eV. Within 1.5 eV of the Fermi level it is lowest (0.072) at −0.45 eV."]}, "run_times": {"this_property": ["Our DFT code, r²SCAN single point with density of states (4 atoms, 10×10×10 k-mesh, 19×19×19 k-mesh for the density of states, spin-polarised): 27 s on 4 vCPUs (AMD EPYC)."]}}